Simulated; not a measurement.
{"formula": "Ag3Au4Sn2", "space_group": "P-1", "property": "orbital make-up of the electronic states", "method": {"name": "r²SCAN, with Löwdin's projections of the states", "program": "our DFT code", "known_error": "In our tests on 61 crystals, our DFT code and VASP agreed within 0.05 eV on a centre and 1 point on a share nine times in ten, but another choice of orbitals often changes a share by 10 to 60% of itself, and typically moves a centre by 0.1 eV, or by 0.3 for an early metal's d and 0.7 for a metal's p."}, "notes": ["Our DFT code projects the states on free atoms' orbitals, made orthogonal by Löwdin's method, and our own script averages over energy, so counts and shares are approximate.", "A shell's centre is the mean energy of the middle 80% of its filled states, over all its element's atoms, and its marks are the means around their 10% and 90% points. Its count includes its share of the bonds, so a formally empty shell has one too.", "Energies are from the Fermi level, and states are counted down to −12 eV, or −17 for Sn 5s and Sn 5p. A shell may have gaps between its marks, so its centre is a mean and needn't be a level. Weight in a distant band can pull a mark far out, and the centre too.", "Densities of states are of both spins, and are converged to about 5%, except beside narrow peaks and in dips. Those at the Fermi level are averaged over about 0.1 eV, so beside a steep edge they take in its tail.", "These states are calculated without spin–orbit coupling, which would split Au 5d and Sn 5p.", "The remaining notes are on the crystal's structure and ground state.", "The crystal's structure is within 0.1 Å of space group C2/m."], "caution": "Some of these results are doubtful; see the notes after them.", "structure": {"cell": {"a": 4.383, "b": 4.979, "c": 8.835, "alpha": 79.26, "beta": 89.74, "gamma": 63.97}, "sites": [["Ag", "1a", 0, 0, 0], ["Ag", "2i", 0.3368, 0.3266, 0.4466], ["Au", "2i", 0.0076, 0.9866, 0.3398], ["Au", "2i", 0.3377, 0.3257, 0.1119], ["Sn", "2i", 0.3299, 0.3396, 0.78]], "relaxed_in": "r²SCAN", "starting_structure": "a calculated one from the Alexandria database"}, "values": {"filled_shells": {"Ag 4d": {"electrons_per_atom": 9.9, "centre_eV": -4.87, "lower_mark_eV": -6.2, "upper_mark_eV": -3.4}, "Au 5d": {"electrons_per_atom": 9.7, "centre_eV": -4.68, "lower_mark_eV": -6.2, "upper_mark_eV": -3.1}, "Sn 5s": {"electrons_per_atom": 1.7, "centre_eV": -7.29, "lower_mark_eV": -9.8, "upper_mark_eV": -1.2}, "Sn 5p": {"electrons_per_atom": 3.0, "centre_eV": -3.96, "lower_mark_eV": -7.0, "upper_mark_eV": -0.7}}, "states_at_the_fermi_level_per_eV_per_atom": 0.23, "mean_states_per_eV_per_atom_in_ranges_from_the_fermi_level": {"−1.5 to 0 eV": 0.32, "−0.3 to 0 eV": 0.25, "0 to 0.3 eV": 0.22, "0 to 1.5 eV": 0.29}, "shares_at_the_fermi_level_percent": {"Sn 5p": 35, "Au 5d": 12, "Sn 5s": 8, "Ag 4d": 6, "the rest": 40}, "states_at_the_fermi_level_per_eV_per_atom_of_its_element": {"Ag 4d": 0.037, "Au 5d": 0.06, "Sn 5s": 0.08, "Sn 5p": 0.36}}, "ground_state": {"method": "r²SCAN", "program": "our DFT code", "energy_above_hull_meV_per_atom": 63, "magnetic_order": "none"}, "notes_on_the_results": {"notes": ["Within 1.5 eV of the Fermi level the density of states, per eV and atom and averaged over about 0.1 eV, is highest (0.36) at the lower end of that range. Within 1.5 eV of the Fermi level it is lowest (0.22) at +0.15 eV.", "The rest of the states lies in shells that aren't named, such as most elements' outer s, or in no orbital, as between the atoms. At the Fermi level it is so large that the named shells are a poor description. Most metals' empty p shells aren't projected on, so their neighbours' counts and shares take in part of that weight."]}, "run_times": {"this_property": ["Our DFT code, r²SCAN single point with density of states (9 atoms, 288 k-points, 2,040-point k-mesh for the density of states): 68 s on 16 vCPUs (AMD EPYC)."]}}